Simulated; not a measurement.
{"formula": "Gd2CuO4", "space_group": "Cmce", "property": "Bader charges", "method": {"name": "r²SCAN, with Bader's analysis of the density", "program": "our DFT code", "known_error": "In our tests on over 100 crystals, our DFT code's and VASP's mean charges of an element differed by 0.01 e in the median, and by about 0.3 e at most, in perchlorates, where our DFT code's match a calculation with all the electrons."}, "notes": ["Sites are numbered by element in the order of the structure's list, and are given only where an element's atoms differ by 0.05 e or more.", "A Bader charge is not an oxidation state: in a salt it's usually smaller, and in an alloy it also counts how the atoms share the space.", "Our own script averages the atoms' charges, and gives any maximum of the density on a bond between two like atoms of a non-metal or metalloid to those atoms.", "The remaining notes are on the crystal's structure and ground state.", "r²SCAN can choose the wrong magnetic order, or give one to a crystal that really has none."], "caution": "The crystal's structure or ground state is in some doubt; see the notes after the results.", "values": {"mean_charges_e": {"Gd": 2.13, "Cu": 1.03, "O": -1.32}, "charges_of_unlike_sites_e": {"O1": -1.37, "O2": -1.27}, "mean_basin_volumes_Å3": {"Gd": 14.1, "Cu": 11.8, "O": 12.6}}, "structure": {"cell": {"a": 11.949, "b": 5.494, "c": 5.493}, "sites": [["Gd", "8d", 0.3487, 0, 0], ["Cu", "4a", 0, 0, 0], ["O", "8e", 0.25, 0.2428, 0.25], ["O", "8f", 0, 0.2193, 0.7198]], "relaxed_in": "r²SCAN", "starting_structure": "a calculated one from the Open Quantum Materials Database"}, "ground_state": {"method": "r²SCAN", "program": "our DFT code", "energy_above_hull_meV_per_atom": 0, "magnetic_order": "antiferromagnetic"}, "notes_on_the_results": {"notes": ["The remaining notes are on the crystal's structure and ground state.", "Without a U, the gap in r²SCAN of a compound with moments on an open d shell can be several times too narrow."]}, "run_times": {"this_property": ["Our DFT code, r²SCAN single point with Bader charges (14 atoms, 200 k-points, spin-polarised): 67 s on 16 vCPUs (AMD EPYC)."]}}